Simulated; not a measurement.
{"formula": "CsNi(CN)2Br", "space_group": "I4/mmm", "property": "a calculation that gave no result", "of": {"calculation": "a fit to the energies of spin orders", "settings": {"transition": "Néel"}}, "method": {"name": "a fit to the energies of spin orders, for the crystal as relaxed in r²SCAN", "program": "The DFT code for the ground state"}, "notes": ["The remaining notes are on the crystal's structure and ground state.", "r²SCAN can choose the wrong magnetic order, or give one to a crystal that really has none."], "caution": "The crystal's structure or ground state is in some doubt; see the notes after the results.", "structure": {"cell": {"a": 7.124, "c": 11.552}, "sites": [["Cs", "4d", 0, 0.5, 0.25], ["Ni", "2a", 0, 0, 0], ["Ni", "2b", 0, 0, 0.5], ["C", "8h", 0.1827, 0.1827, 0], ["N", "8h", 0.2981, 0.2981, 0], ["Br", "4e", 0, 0, 0.2734]], "relaxed_in": "r²SCAN", "starting_structure": "a calculated one from the Open Quantum Materials Database"}, "ground_state": {"method": "r²SCAN", "program": "dft", "energy_above_hull_meV_per_atom": 161, "magnetic_order": "antiferromagnetic"}, "notes_on_the_results": {"notes": ["The script that sets up and analyses its runs stopped with an error, which tells nothing about the crystal or the program.", "The remaining notes are on the crystal's structure and ground state.", "Without a U, the gap in r²SCAN of a compound with moments on an open d shell can be several times too narrow."]}, "run_times": {"this_calculation": ["r²SCAN single point, 2 runs (28 atoms, 25 k-points, spin-polarised): 9 to 13 s each on 16 vCPUs (AMD EPYC).", "r²SCAN single point, 4 runs (28 atoms, 16 k-points, spin-polarised): 19 to 24 s each on 4 vCPUs (AMD EPYC), summing to 83 s.", "UppASD, classical Heisenberg Monte Carlo temperature scan with the model's ground state, unfinished (2 spins and 4 couplings per cell, supercells of some thousands of spins): 55 s on 16 vCPUs (AMD EPYC).", "Together these used 26 vCPU-minutes."]}}